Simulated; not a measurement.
{"formula": "Gd3BiO7", "space_group": "P-1", "property": "lattice thermal conductivity", "of": {"temperature_K": 600}, "method": {"name": "the phonons' Boltzmann equation with three-phonon, four-phonon and isotope scattering but none by spins, and wave-like tunnelling between branches, on forces from r²SCAN", "program": "The DFT code, phono3py 4.13 and FourPhonon 1.3, with our own scripts for the force constants", "known_error": "In our test of r²SCAN near 300 K on 7 crystals with such strongly damped phonons, it was typically a factor of 1.4 from the measured value, and mostly too low. None of those was a metal or a magnet, or held hydrogen."}, "notes": ["The crystal is taken as perfectly ordered, and any mixing of its elements on one kind of site, as in a solid solution, would usually lower the conductivity, and greatly if their masses differ widely.", "The conductivity is a mean over directions, for the perfect lattice as it is at 0 K, whether or not that survives to this temperature.", "The force constants were fitted to the forces in 142 randomly displaced supercells, with Born charges found by perturbation theory with PBEsol, on the crystal as relaxed in that.", "The forces are those of the antiferromagnetic state that was calculated, at 0 K. Heat that the spins carry is left out, and so is their scattering of phonons. That scattering would lower the lattice's part, above all where the spins are disordered. In our test at 300 K, MnF₂, MnO and MnTe, and NiO and Fe₂O₃ with a U, came out at 0.7 to 1.4 times their measured conductivities, but Cr₂O₃ at 3.4 times.", "The strongest bonds set the cubic forces' share, which says little of a loosely held atom.", "The carriers' medians are weighted by the heat that each mode carries, and that of the free path needn't be the product of the other two. These medians follow whichever modes still carry the heat, so more scattering can raise them.", "Branches are counted from the lowest at each wavevector.", "The phonons' mesh has 343 wavevectors, and a listed mode's share of the heat is that of all its equivalent wavevectors together. The modes nearest Γ also stand for the longer waves that the mesh misses, so their shares, and those of the lowest frequencies, depend on the mesh. The four-phonon rates are sampled at random, so the lifetime and share of a mode that is scattered mostly that way can be far off.", "Tunnelling between branches is in the conductivity, and is left out of the shares of the heat and of the medians.", "The grains' walls are taken to scatter every phonon. The values by axis within one grain have the bulk crystal's tunnelling.", "An element's sites are numbered in the order in which the structure lists them.", "The heat capacity and the diffusivity too are the vibrations' alone.", "Wavevectors q are in the reciprocal axes of the conventional cell.", "The vibrations are calculated without spin–orbit coupling, which can shift them with such heavy atoms.", "The remaining notes are on the crystal's structure and ground state.", "The gap in r²SCAN is typically 20 to 30% too narrow, by our tests.", "r²SCAN can choose the wrong magnetic order, or give one to a crystal that really has none."], "caution": "Some of these results are doubtful; see the notes after them.", "values": {"conductivity_W_per_m_K": 1.8, "conductivity_by_axis_W_per_m_K": {"a": 1.8, "b": 1.8, "c": 2.0}, "principal_conductivities_W_per_m_K": [1.6, 1.9, 2.0], "isotopically_pure_conductivity_W_per_m_K": 1.8, "conductivity_in_100_nm_grains_W_per_m_K": 1.5, "conductivity_by_axis_within_one_100_nm_grain_W_per_m_K": {"a": 1.5, "b": 1.6, "c": 1.6}, "frequency_below_which_heat_is_carried_in_100_nm_grains_cm-1": {"50%": 52, "90%": 312}, "percent_of_heat_by_the_lowest_three_branches_in_100_nm_grains": 68, "lattice_thermal_diffusivity_mm2_per_s": 0.67, "isochoric_heat_capacity_MJ_per_m3_K": 2.73, "heat_carriers": {"median_free_path_nm": 24, "median_speed_km_per_s": 2.7, "median_lifetime_ps": 6.8, "percent_of_heat_capacity_that_carries_half_the_heat": 0.29}, "frequency_below_which_heat_is_carried_cm-1": {"50%": 44, "90%": 196}, "percent_of_heat_by_frequency_cm-1": {"0 to 50": 56, "50 to 100": 25, "100 to 150": 7, "150 to 200": 2, "200 to 250": 1, "250 to 300": 1, "300 to 350": 2, "350 to 400": 1, "400 to 450": 1, "over 450": 4}, "percent_of_heat_by_branch": {"1": 17, "2": 35, "3": 23, "4": 2, "5": 1, "6": 1, "7 to 66": 21}, "modes_that_carry_the_most_heat": [{"branch": 2, "at": "q = (0, 0, 1/7)", "equivalent_wavevectors": 2, "frequency_cm-1": 20, "speed_km_per_s": 3.0, "lifetime_ps": 59, "percent_of_heat": 5.3}, {"branch": 3, "at": "q = (1/7, 0, 0)", "equivalent_wavevectors": 2, "frequency_cm-1": 40, "speed_km_per_s": 5.3, "lifetime_ps": 15, "percent_of_heat": 4.9}, {"branch": 3, "at": "q = (0, 1/7, 0)", "equivalent_wavevectors": 2, "frequency_cm-1": 40, "speed_km_per_s": 5.1, "lifetime_ps": 9.1, "percent_of_heat": 2.9}, {"branch": 3, "at": "q = (0, 0, 1/7)", "equivalent_wavevectors": 2, "frequency_cm-1": 34, "speed_km_per_s": 5.2, "lifetime_ps": 11, "percent_of_heat": 2.9}, {"branch": 2, "at": "q = (1/7, 1/7, 0)", "equivalent_wavevectors": 2, "frequency_cm-1": 29, "speed_km_per_s": 2.8, "lifetime_ps": 29, "percent_of_heat": 2.6}, {"branch": 3, "at": "q = (1/7, 1/7, 1/7)", "equivalent_wavevectors": 2, "frequency_cm-1": 57, "speed_km_per_s": 5.2, "lifetime_ps": 7.2, "percent_of_heat": 2.0}, {"branch": 3, "at": "q = (1/7, 0, −1/7)", "equivalent_wavevectors": 2, "frequency_cm-1": 52, "speed_km_per_s": 5.1, "lifetime_ps": 7.6, "percent_of_heat": 1.9}, {"branch": 1, "at": "q = (0, 1/7, 1/7)", "equivalent_wavevectors": 2, "frequency_cm-1": 24, "speed_km_per_s": 2.8, "lifetime_ps": 20, "percent_of_heat": 1.8}], "heat_capacity_weighted_anharmonic_linewidth_percent_of_frequency": 6.8, "cubic_forces_at_classical_thermal_displacements_percent_of_harmonic": 21, "four_phonon_percent_of_heat_carrying_phonons_scattering": 18, "tunnelling_percent_of_conductivity": 34}, "structure": {"cell": {"a": 6.574, "b": 6.568, "c": 7.737, "alpha": 73.08, "beta": 89.76, "gamma": 81.45}, "sites": [["Gd", "2i", 0.2626, 0.4791, 0.3855], ["Gd", "2i", 0.269, 0.4638, 0.8825], ["Gd", "2i", 0.4616, 0.9953, 0.252], ["Bi", "1a", 0, 0, 0], ["Bi", "1b", 0, 0, 0.5], ["O", "2i", 0.0691, 0.6571, 0.619], ["O", "2i", 0.0745, 0.6729, 0.0391], ["O", "2i", 0.1161, 0.9063, 0.2742], ["O", "2i", 0.294, 0.0714, 0.514], ["O", "2i", 0.2974, 0.0744, 0.9522], ["O", "2i", 0.4427, 0.3541, 0.1672], ["O", "2i", 0.4532, 0.3631, 0.6545]], "relaxed_in": "r²SCAN", "starting_structure": "a guess, made by putting other elements into another crystal's structure, and relaxing or resizing it with learned potentials"}, "ground_state": {"method": "r²SCAN", "program": "dft", "energy_above_hull_meV_per_atom": 0, "magnetic_order": "antiferromagnetic", "kind_of_order_is_decided_in_this_method": false}, "notes_on_the_results": {"notes": ["The direction of the lowest principal value lies 40° from the normal to b and c.", "The conductivity would be 17% higher without four-phonon scattering, and unchanged in the relaxation-time approximation.", "Our own correction for the longest sound waves, which phono3py's mesh samples poorly, gives 13% of the conductivity.", "Tunnelling isn't calculated again for the mean values without four-phonon scattering, with one isotope of each element and in grains, but is held at 0.62 W/(m K).", "By the fitted force constants, the lowest optical mode at Γ is 71 cm⁻¹, with 54% of its kinetic energy on Gd (46% on Gd1), 33% on Bi (19% on Bi1 and 13% on Bi2) and 13% on O; and the lowest mode of the waves that double the cell, at q = (1/2, 1/2, 1/2), is 47 cm⁻¹, with 71% of its kinetic energy on Gd (50% on Gd1 and 11% on Gd2) and 21% on O.", "At 600 K its phonons are strongly damped. Heat then also shifts their frequencies, which is left out, and can change the value by a third or more.", "A separate calculation of its harmonic spectrum, by frozen waves, found no imaginary mode at its own wavevectors.", "The remaining notes are on the crystal's structure and ground state.", "An estimate puts this formula's other structure higher. It rests on a stored DFT result in the DFT code's r²SCAN+rVV10, shifted by a fit to the scale of the DFT code's r²SCAN. Only the shift depends on a structure that a learned potential relaxed.", "The magnetic order is undecided, since the lowest states are too close to rank with confidence."]}, "run_times": {"this_property": ["Drawing of randomly displaced supercells: 3 s on 4 vCPUs (Intel Xeon).", "r²SCAN single point, 146 runs (spin-polarised): from 26 s (66 atoms, 6 k-points) to 3.5 min (110 atoms, 16 k-points) on 16 vCPUs (AMD EPYC), summing to 2.7 h.", "PBEsol single point (22 atoms, 36 k-points, spin-polarised): 62 s on 4 vCPUs (AMD EPYC).", "PBEsol single point (22 atoms, 140 k-points, spin-polarised): 57 s on 16 vCPUs (AMD EPYC).", "PBEsol relaxation (22 atoms, 36 k-points, spin-polarised, 6 steps): 32 s on 16 vCPUs (AMD EPYC).", "PBEsol single point with band energies, 2 runs (22 atoms, 140 k-points, spin-polarised): 74 s (bands at 29 k-points) and 2.1 min (bands at 145 k-points) on 16 vCPUs (AMD EPYC).", "PBEsol DFPT permittivity and Born charges with their ground state (22 atoms, 80 k-points, 360-point k-mesh for the field's response in a reduced basis, spin-polarised): 7.3 min on 32 vCPUs (AMD EPYC).", "phono3py and FourPhonon, phonon Boltzmann transport with three-phonon scattering and randomly sampled four-phonon processes, after a fit of force constants to given forces (22 atoms, 343 three-phonon q-points): 22 min on 16 vCPUs (AMD EPYC).", "Together these used 54 vCPU-hours."]}}